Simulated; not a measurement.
{"formula": "Ta2AlC", "space_group": "P6_3/mmc", "property": "vacancy", "of": {"defect": "Ta vacancy", "charge": 0}, "method": {"name": "r²SCAN supercell, relaxed in a fixed cell", "program": "dft", "known_error": "In 25 pure metals the vacancy's energy was 0.3 eV from the measured one on average and up to 1.1 eV off; no alloy or metallic compound was checked, and of magnetic compounds only two oxides, whose O vacancies were 0.3 and 0.9 eV too high."}, "notes": ["It is in a supercell of 96 atoms that repeats every 10.7 Å.", "In the compound the chemical potential of Ta is at most its element's, and wherever it is lower, the vacancy costs less by as much.", "The values leave out spin–orbit coupling."], "structure": {"cell": {"a": 3.075, "c": 13.932}, "sites": [["Ta", "4f", "1/3", "2/3", 0.5904], ["Al", "2c", "1/3", "2/3", 0.25], ["C", "2a", 0, 0, 0]], "relaxed_in": "r²SCAN", "starting_structure": "a calculated one from the Materials Project"}, "values": {"formation_energy_with_its_atom_put_in_its_element_eV": 3.22, "the_same_with_no_atom_moved_eV": 3.71, "element_as": "bcc Ta (space group Im-3m)", "change_of_net_moment_muB": 0.0}, "ground_state": {"method": "r²SCAN", "program": "dft", "energy_above_hull_meV_per_atom": 5, "magnetic_order": "none"}, "notes_on_the_results": {"notes": ["Relaxing moves the nearest atoms: 3 C by 0.01 Å outwards on average.", "A learned potential (PET-OMat) gave DFT its first guess, and found no other low minimum by pushing the atoms around this vacancy."]}, "run_times": {"this_property": ["The learned potential PET-OMat, relaxations of a supercell with a vacancy (95 atoms, 1 defect position): 63 s on 16 vCPUs (AMD EPYC).", "r²SCAN relaxation in a fixed cell, 2 runs (18 k-points): 48 s (96 atoms, 4 steps) and 66 s (95 atoms, 5 steps) on 16 vCPUs (AMD EPYC).", "r²SCAN single point, 4 runs (95 atoms): from 39 s (18 k-points) to 3.0 min (180 k-points) on 16 vCPUs (AMD EPYC), summing to 6.4 min.", "r²SCAN single point, 2 runs (8 atoms): 7 s (216 k-points) and 14 s (2,160 k-points) on 4 vCPUs (AMD EPYC).", "Together these used 2.5 vCPU-hours.", "Its runs, timed or not, include those on the perfect crystal, but not any shared ones behind its element's energy."]}}